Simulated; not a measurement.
{"material": "PtSn₂ on O-terminated diamond(111)", "family": "contacts to diamond", "design": {"semiconductor": "diamond", "face": "(111)", "contact": "PtSn2", "termination": "O"}, "name": "PtSn₂ on O-terminated diamond(111)", "semiconductor": "diamond", "semiconductor_face": "(111)", "contact": "PtSn2", "contact_structure": "relaxed from COD 1539835", "contact_space_group": "Fm-3m", "spin": "none, so any magnetic order is left out", "terminating_element": "O", "segregated_element": null, "method": "Periodic cells of alternating semiconductor and contact, each with two interfaces and its own orientation of the contact, which takes the strain. The learned potential PET-MAD chose each cell's endings and arrangement. Our DFT code then relaxed all but the semiconductor's middle in r²SCAN (PAW, 480 eV). A barrier joins r²SCAN's Fermi level to the bulk's HSE06 band edges through the electrostatic potential in that middle, with spin–orbit coupling in the valence edge. It and the interface energy are means of the cell's two interfaces. The interface energy is against the bulk semiconductor and the strained contact, whose strain energy is the learned potential's, at the chemical potentials given, which are in the middle of any range that is left free, and against the pure element for any added atoms. That with no reservoir has each cell at the potentials that favour it least, of those that the two crystals allow. A relaxation has settled once its forces are under 0.12 eV/Å and the next step promises under 0.03 eV, or once they are under 0.35 eV/Å and two steps have gained under 0.03 eV.", "check_against_measurements": {"summary": "This method failed its comparison with measurements on such contacts. Against published hole barriers of 38 contacts on bare or terminated diamond, it was 0.62 eV off (root mean square), and 0.31 eV too high on average. The difference between two contacts or terminations was 0.66 eV off, which ties with the 0.67 eV of predicting none. Compounds and interface energies are unchecked. That comparison came before terminated faces were made to keep their order, and a rerun of most of those cases was no better. The calculated gap is 5.30 eV, against a measured 5.47 (as quoted by Baumann and Nemanich, Journal of Applied Physics 83, 2072, 1998). So these values are this method's, and aren't known to be a real contact's.", "properties": {}}, "notes": ["with one cell, the barrier is that of the arrangement found, and another search could give a different one", "the interface energy includes the added atoms' binding, against their own gas or crystal, so it can be negative", "every interface is clean and at 0 K; the search lets the outer 3 to 4 Å of each crystal mix, which for a reactive metal can take up most or all of the contact, as that may be only 11 Å thick", "the search is short and can miss the lowest arrangement, and the barriers have no image lowering or band bending", "the k-mesh is shifted to leave out the zone's centre, so states at a band's very edge aren't sampled; a negative barrier means that the Fermi level lies in the band, and its size is rough", "VASP supplied the band edges' small steps from the k-mesh to the true extrema, and the spin–orbit shift", "each face has one terminating atom for each of its outer atoms, and the search favoured arrangements that keep that layer on it under the contact"], "electron_barrier_eV": 4.12, "hole_barrier_eV": 1.18, "hse06_band_gap_eV": 5.3, "interface_energy_J_per_m2": -2.11, "interface_energy_with_no_reservoir_J_per_m2": -1.73, "values_are": "means over the cells", "cells_without_a_result": 0, "barrier_standard_error_eV": 0.52, "barrier_standard_error_is": "from the 0.52 eV by which such a contact's cells usually scatter", "chemical_potentials_against_the_elements_eV": {"C": 0.0, "Pt": -0.78, "Sn": -0.39}, "cells": [{"contact_face": "(111)", "contact_strains_percent": [-4.8, -4.8], "area_angstrom2": 32.9, "formula": "C132O12Pt6Sn16", "electron_barrier_eV": 4.12, "hole_barrier_eV": 1.18, "interface_energy_J_per_m2": -2.11, "k_mesh": [6, 4, 1], "largest_force_eV_per_angstrom": 0.203, "relaxation_settled": true, "thickest_mixed_layer_angstrom": 0.0, "contact_atoms": 22, "contact_atoms_over_3.6_angstrom_from_the_semiconductors": 18, "structure_from_the_learned_potential": {"lattice_angstrom": [[0.0, 4.361, 0.0], [-7.553, 0.0, 0.0], [-2.516, -1.66, 42.169]], "species": ["Pt", "Pt", "Sn", "Sn", "Sn", "Sn", "O", "O", "O", "O", "O", "O", "C", "C", "C", "C", "C", "C", "C", "C", "C", "C", "C", "C", "C", "C", "C", "C", "C", "C", "C", "C", "C", "C", "C", "C", "C", "C", "C", "C", "C", "C", "C", "C", "C", "C", "C", "C", "C", "C", "C", "C", "C", "C", "C", "C", "C", "C", "C", "C", "C", "C", "C", "C", "C", "C", "C", "C", "C", "C", "C", "C", "C", "C", "C", "C", "C", "C", "C", "C", "C", "C", "C", "C", "C", "C", "C", "C", "C", "C", "C", "C", "C", "C", "C", "C", "C", "C", "C", "C", "C", "C", "C", "C", "C", "C", "C", "C", "C", "C", "C", "C", "C", "C", "C", "C", "C", "C", "C", "C", "C", "C", "C", "C", "C", "C", "C", "C", "C", "C", "C", "C", "C", "C", "C", "C", "C", "C", "C", "C", "C", "C", "C", "C", "O", "O", "O", "O", "O", "O", "Sn", "Sn", "Sn", "Sn", "Pt", "Pt", "Sn", "Sn", "Sn", "Sn", "Pt", "Pt", "Sn", "Sn", "Sn", "Sn"], "cartesian_positions_angstrom": [[-6.321, 3.641, -17.1], [-2.545, 1.46, -17.1], [-5.063, 1.459, -15.999], [-1.286, 3.639, -16.001], [-5.03, 1.458, -13.057], [-1.253, 3.629, -13.061], [-5.046, 4.243, -11.9], [-2.614, 0.054, -11.91], [-6.385, 2.248, -11.901], [-3.667, 2.243, -11.901], [-1.25, 2.049, -11.91], [-7.45, 0.066, -11.905], [-5.034, 4.353, -10.536], [-2.528, 0.007, -10.546], [-6.301, 2.187, -10.538], [-3.766, 2.187, -10.539], [-7.544, 0.01, -10.541], [-1.259, 2.172, -10.546], [-5.034, 2.906, -10.008], [-3.777, 0.73, -10.009], [-6.293, 0.73, -10.005], [-1.262, 0.727, -10.015], [-2.514, 2.911, -10.013], [-7.555, 2.911, -10.012], [-5.037, 2.91, -8.475], [-3.781, 0.732, -8.478], [-6.294, 0.732, -8.473], [-2.519, 2.911, -8.481], [-1.261, 0.727, -8.481], [-0.001, 2.911, -8.479], [-6.295, 3.638, -7.957], [-2.52, 1.456, -7.958], [-3.777, 3.638, -7.959], [-7.557, 1.457, -7.958], [-5.036, 1.458, -7.956], [-1.26, 3.635, -7.959], [-2.518, 1.457, -6.417], [-6.295, 3.634, -6.417], [-3.778, 3.637, -6.419], [-7.554, 1.455, -6.419], [-5.035, 1.455, -6.419], [-1.26, 3.636, -6.42], [-6.294, 2.18, -5.904], [-0.002, 0.001, -5.907], [-3.778, 2.184, -5.903], [-2.518, 0.002, -5.906], [-5.036, 4.362, -5.907], [-1.259, 2.183, -5.902], [-6.296, 2.183, -4.364], [-5.035, -0.001, -4.37], [-3.777, 2.182, -4.364], [-7.552, 0.001, -4.369], [-2.518, 0.0, -4.368], [-1.258, 2.182, -4.364], [-3.777, 0.727, -3.851], [-5.036, 2.909, -3.851], [-1.258, 0.728, -3.852], [-2.517, 2.908, -3.852], [-6.292, 0.727, -3.851], [-7.554, 2.911, -3.85], [-3.777, 0.727, -2.313], [-5.036, 2.907, -2.313], [-1.259, 0.727, -2.313], [-2.518, 2.907, -2.313], [-6.294, 0.727, -2.313], [-7.553, 2.907, -2.313], [-2.518, 1.454, -1.799], [-3.777, 3.634, -1.799], [0.0, 1.454, -1.799], [-1.259, 3.634, -1.799], [-5.036, 1.454, -1.799], [-6.294, 3.634, -1.799], [-2.518, 1.454, -0.257], [-3.777, 3.634, -0.257], [0.0, 1.454, -0.257], [-1.259, 3.634, -0.257], [-5.036, 1.454, -0.257], [-6.294, 3.634, -0.257], [-1.259, 2.18, 0.257], [-2.518, 4.361, 0.257], [-6.294, 2.18, 0.257], [0.0, 4.361, 0.257], [-3.777, 2.18, 0.257], [-5.036, 4.361, 0.257], [-1.259, 2.18, 1.799], [-2.518, 4.361, 1.799], [-6.294, 2.18, 1.799], [0.0, 4.361, 1.799], [-3.777, 2.18, 1.799], [-5.036, 4.361, 1.799], [0.0, 2.907, 2.313], [-1.259, 0.727, 2.313], [-5.036, 2.907, 2.313], [-6.294, 0.727, 2.313], [-2.518, 2.907, 2.313], [-3.777, 0.727, 2.313], [-0.001, 2.909, 3.847], [-1.261, 0.73, 3.854], [-5.036, 2.908, 3.849], [-6.294, 0.733, 3.855], [-2.52, 2.908, 3.848], [-3.775, 0.729, 3.854], [-2.518, 1.458, 4.367], [-7.556, 1.46, 4.365], [-1.26, 3.634, 4.362], [-5.033, 1.458, 4.366], [-6.296, 3.634, 4.361], [-3.777, 3.633, 4.366], [-2.519, 1.459, 5.903], [-5.033, 1.456, 5.902], [-0.002, 1.453, 5.902], [-6.295, 3.633, 5.901], [-1.26, 3.634, 5.903], [-3.78, 3.634, 5.906], [-5.039, 0.004, 6.414], [0.001, 4.362, 6.417], [-3.778, 2.181, 6.422], [-1.258, 2.18, 6.42], [-2.52, 4.365, 6.417], [-6.294, 2.178, 6.414], [-3.778, 2.183, 7.96], [-5.037, 4.362, 7.952], [-7.552, 4.366, 7.954], [-1.26, 2.184, 7.958], [-2.515, 0.003, 7.956], [-6.299, 2.184, 7.955], [-1.258, 0.732, 8.478], [-3.776, 0.727, 8.477], [-5.039, 2.907, 8.474], [-2.52, 2.909, 8.474], [-7.557, 2.911, 8.475], [-6.294, 0.729, 8.477], [-1.26, 0.733, 10.011], [-5.039, 2.91, 10.008], [-2.522, 2.909, 10.008], [-3.78, 0.728, 10.01], [-6.293, 0.733, 10.01], [-0.004, 2.912, 10.008], [-2.53, 1.45, 10.539], [-1.263, 3.648, 10.543], [-5.036, 1.467, 10.536], [-3.772, 3.632, 10.54], [-7.543, 1.452, 10.541], [-6.304, 3.634, 10.537], [-2.624, 1.395, 11.905], [-1.255, 3.759, 11.909], [-3.678, 3.57, 11.904], [-5.04, 1.583, 11.901], [-7.443, 1.398, 11.907], [-6.398, 3.575, 11.903], [-1.259, 2.186, 13.069], [-5.038, 0.007, 13.064], [-5.054, 4.155, 16.078], [-1.277, 1.974, 16.079], [-3.795, 1.97, 17.2], [-7.571, 4.15, 17.2], [-6.313, 1.972, 18.17], [-2.537, 4.152, 18.17], [-3.798, 1.977, 20.05], [-7.574, 4.158, 20.05], [-2.539, 4.158, 21.122], [-6.316, 1.977, 21.122], [-5.059, 4.158, 22.201], [-1.282, 1.977, 22.202], [-2.543, 4.161, 24.083], [-6.32, 1.98, 24.083]]}, "structure_relaxed_in_r2scan": {"lattice_angstrom": [[0.0, 4.361, 0.0], [-7.553, 0.0, 0.0], [-2.485, -1.663, 42.157]], "species": ["Pt", "Pt", "Sn", "Sn", "Sn", "Sn", "O", "O", "O", "O", "O", "O", "C", "C", "C", "C", "C", "C", "C", "C", "C", "C", "C", "C", "C", "C", "C", "C", "C", "C", "C", "C", "C", "C", "C", "C", "C", "C", "C", "C", "C", "C", "C", "C", "C", "C", "C", "C", "C", "C", "C", "C", "C", "C", "C", "C", "C", "C", "C", "C", "C", "C", "C", "C", "C", "C", "C", "C", "C", "C", "C", "C", "C", "C", "C", "C", "C", "C", "C", "C", "C", "C", "C", "C", "C", "C", "C", "C", "C", "C", "C", "C", "C", "C", "C", "C", "C", "C", "C", "C", "C", "C", "C", "C", "C", "C", "C", "C", "C", "C", "C", "C", "C", "C", "C", "C", "C", "C", "C", "C", "C", "C", "C", "C", "C", "C", "C", "C", "C", "C", "C", "C", "C", "C", "C", "C", "C", "C", "C", "C", "C", "C", "C", "C", "O", "O", "O", "O", "O", "O", "Sn", "Sn", "Sn", "Sn", "Pt", "Pt", "Sn", "Sn", "Sn", "Sn", "Pt", "Pt", "Sn", "Sn", "Sn", "Sn"], "cartesian_positions_angstrom": [[-6.324, 3.659, -17.139], [-2.548, 1.479, -17.139], [-5.058, 1.478, -16.051], [-1.282, 3.659, -16.05], [-5.03, 1.456, -13.097], [-1.252, 3.634, -13.097], [-5.032, 4.251, -11.919], [-2.612, 0.06, -11.923], [-6.391, 2.241, -11.924], [-3.674, 2.24, -11.921], [-1.252, 2.064, -11.926], [-7.45, 0.059, -11.922], [-5.036, 4.356, -10.557], [-2.527, 0.011, -10.56], [-6.301, 2.189, -10.562], [-3.769, 2.188, -10.56], [-7.543, 0.011, -10.56], [-1.258, 2.176, -10.564], [-5.035, 2.905, -10.018], [-3.778, 0.727, -10.013], [-6.292, 0.728, -10.012], [-1.258, 0.726, -10.021], [-2.517, 2.906, -10.021], [-7.553, 2.907, -10.021], [-5.035, 2.905, -8.487], [-3.779, 0.728, -8.481], [-6.29, 0.729, -8.481], [-2.516, 2.908, -8.489], [-1.256, 0.724, -8.488], [0.004, 2.907, -8.489], [-6.291, 3.634, -7.967], [-2.515, 1.452, -7.967], [-3.776, 3.631, -7.966], [-7.551, 1.454, -7.965], [-5.034, 1.455, -7.959], [-1.256, 3.63, -7.969], [-2.517, 1.456, -6.424], [-6.292, 3.631, -6.426], [-3.776, 3.63, -6.424], [-7.55, 1.456, -6.424], [-5.035, 1.453, -6.421], [-1.257, 3.633, -6.427], [-6.292, 2.18, -5.907], [0.003, 0.0, -5.914], [-3.777, 2.178, -5.906], [-2.517, -0.0, -5.913], [-5.034, 4.36, -5.912], [-1.257, 2.18, -5.908], [-6.294, 2.181, -4.366], [-5.037, -0.001, -4.372], [-3.778, 2.183, -4.365], [-7.553, -0.003, -4.373], [-2.518, -0.0, -4.37], [-1.258, 2.181, -4.367], [-3.778, 0.727, -3.854], [-5.037, 2.91, -3.852], [-1.257, 0.726, -3.855], [-2.517, 2.908, -3.853], [-6.296, 0.726, -3.854], [-7.553, 2.907, -3.852], [-3.777, 0.727, -2.313], [-5.036, 2.907, -2.313], [-1.259, 0.727, -2.313], [-2.518, 2.907, -2.313], [-6.294, 0.727, -2.313], [-7.553, 2.907, -2.313], [-2.518, 1.454, -1.799], [-3.777, 3.634, -1.799], [0.0, 1.454, -1.799], [-1.259, 3.634, -1.799], [-5.036, 1.454, -1.799], [-6.294, 3.634, -1.799], [-2.518, 1.454, -0.257], [-3.777, 3.634, -0.257], [0.0, 1.454, -0.257], [-1.259, 3.634, -0.257], [-5.036, 1.454, -0.257], [-6.294, 3.634, -0.257], [-1.259, 2.18, 0.257], [-2.518, 4.361, 0.257], [-6.294, 2.18, 0.257], [0.0, 4.361, 0.257], [-3.777, 2.18, 0.257], [-5.036, 4.361, 0.257], [-1.259, 2.18, 1.799], [-2.518, 4.361, 1.799], [-6.294, 2.18, 1.799], [0.0, 4.361, 1.799], [-3.777, 2.18, 1.799], [-5.036, 4.361, 1.799], [0.0, 2.907, 2.313], [-1.259, 0.727, 2.313], [-5.036, 2.907, 2.313], [-6.294, 0.727, 2.313], [-2.518, 2.907, 2.313], [-3.777, 0.727, 2.313], [-0.001, 2.906, 3.85], [-1.258, 0.727, 3.854], [-5.035, 2.905, 3.854], [-6.297, 0.727, 3.855], [-2.516, 2.905, 3.85], [-3.776, 0.725, 3.855], [-2.518, 1.453, 4.366], [-7.555, 1.456, 4.369], [-1.259, 3.632, 4.367], [-5.036, 1.451, 4.368], [-6.296, 3.63, 4.367], [-3.774, 3.63, 4.37], [-2.521, 1.45, 5.907], [-5.037, 1.451, 5.909], [-0.001, 1.449, 5.91], [-6.295, 3.631, 5.909], [-1.26, 3.632, 5.909], [-3.778, 3.632, 5.912], [-5.037, -0.002, 6.424], [-0.0, 4.357, 6.424], [-3.779, 2.177, 6.424], [-1.261, 2.176, 6.425], [-2.518, 4.359, 6.426], [-6.295, 2.178, 6.425], [-3.776, 2.176, 7.965], [-5.039, 4.354, 7.963], [-7.555, 4.357, 7.964], [-1.26, 2.178, 7.965], [-2.52, -0.004, 7.967], [-6.298, 2.176, 7.967], [-1.26, 0.725, 8.487], [-3.782, 0.72, 8.486], [-5.037, 2.9, 8.484], [-2.519, 2.901, 8.484], [-7.557, 2.902, 8.485], [-6.297, 0.72, 8.487], [-1.26, 0.721, 10.02], [-5.037, 2.901, 10.018], [-2.518, 2.903, 10.017], [-3.784, 0.722, 10.018], [-6.293, 0.724, 10.019], [-0.005, 2.904, 10.017], [-2.529, 1.436, 10.558], [-1.262, 3.635, 10.568], [-5.038, 1.456, 10.562], [-3.771, 3.619, 10.563], [-7.546, 1.44, 10.562], [-6.303, 3.62, 10.561], [-2.62, 1.376, 11.92], [-1.263, 3.734, 11.931], [-3.681, 3.559, 11.925], [-5.039, 1.553, 11.925], [-7.453, 1.381, 11.923], [-6.395, 3.558, 11.922], [-1.264, 2.157, 13.102], [-5.042, -0.022, 13.102], [-5.042, 4.218, 16.074], [-1.266, 2.037, 16.072], [-3.777, 2.034, 17.165], [-7.554, 4.214, 17.164], [-6.3, 2.029, 18.183], [-2.522, 4.209, 18.183], [-3.773, 2.014, 20.013], [-7.55, 4.194, 20.013], [-2.522, 4.19, 21.092], [-6.299, 2.01, 21.092], [-5.046, 4.187, 22.172], [-1.27, 2.007, 22.173], [-2.514, 4.179, 24.002], [-6.29, 1.998, 24.002]]}}], "notes_on_the_results": {"notes": ["the search could add or remove atoms at the chemical potentials given, as if from a reservoir, and the interface energy includes what that gained; had the two crystals been their only source, with pure elements left over, the same cells would give −1.73 J/m², or less if those elements reacted in turn"]}, "run_times": ["structure search with the learned potential PET-MAD (166 atoms): 931 s on 16 vCPUs (AMD EPYC).", "r²SCAN relaxation in our DFT code (166 atoms): 191 s on 16 vCPUs (AMD EPYC).", "r²SCAN single point in our DFT code (166 atoms): 669 s on 16 vCPUs (Intel Xeon)."]}